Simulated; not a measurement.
{"formula": "Bi2FeInO6", "space_group": "R3", "property": "effective masses", "method": {"name": "r²SCAN+U without spin–orbit coupling or phonons, as the bare bands' conductivity masses, averaged over each edge's carriers at 300 K", "program": "The DFT code and BoltzTraP2 26.3.1"}, "notes": ["A carrier's mass is the harmonic mean over directions.", "The distance to the next band is the least at one k-point, among the states within 0.1 eV of the edge.", "The masses are averaged over magnetic domains.", "Spin–orbit coupling on its heavy atoms can change the masses markedly.", "The moments are held in their order, which a real crystal may have lost at 300 K. Another order, even of nearly the same energy, can halve or double a heavy mass.", "These masses can depend strongly on the U, and with the same U two codes differed by a quarter in one of our tests. Real carriers in such a crystal may hop as small polarons, which are left out.", "The remaining notes are on the crystal's structure and ground state.", "In our tests on oxides, the gap in r²SCAN with a U missed measured ones by 0.5 eV on average, and was about as often too wide as too narrow.", "r²SCAN+U can choose the wrong magnetic order, or give one to a crystal that really has none."], "caution": "Some of these results are doubtful; see the notes after them.", "values": {"electron_mass_mₑ": 15, "electron_masses_by_direction_mₑ": {"in the ab plane": 19, "along c": 11}, "electron_density_of_states_mass_mₑ": 12, "effective_density_of_conduction_states_at_300_K_per_cm3": 1e+21, "distance_to_the_next_conduction_band_of_its_spin_eV": 0.02, "hole_mass_mₑ": 3.5, "hole_masses_by_direction_mₑ": {"in the ab plane": 2.8, "along c": 6.7}, "hole_density_of_states_mass_mₑ": 8.9, "effective_density_of_valence_states_at_300_K_per_cm3": 6.7e+20, "distance_to_the_next_valence_band_of_its_spin_eV": 0.0}, "structure": {"cell": {"a": 5.732, "c": 14.276}, "sites": [["Bi", "3a", 0, 0, 0], ["Bi", "3a", 0, 0, 0.4986], ["Fe", "3a", 0, 0, 0.2174], ["In", "3a", 0, 0, 0.7186], ["O", "9b", 0.0976, 0.3484, 0.2776], ["O", "9b", 0.0997, 0.7285, 0.7812]], "relaxed_in": "r²SCAN+U (U = 2.5 eV on Fe)", "starting_structure": "a calculated one from the Alexandria database"}, "ground_state": {"method": "r²SCAN+U", "program": "dft", "energy_above_hull_meV_per_atom": 38, "magnetic_order": "antiferromagnetic"}, "notes_on_the_results": {"notes": ["The magnetic cell is twice as large as the crystal's primitive cell. That folds the bands, so the next band can be the same one, brought from another wavevector."], "on_the_method": {"known_error": "We have no test on magnets or on bands as narrow as its electrons' and holes', whose masses depend strongly on the functional and the U, and whose real carriers often hop as small polarons."}}, "run_times": {"this_property": ["r²SCAN+U single point with band energies, 6 runs (20 atoms, 162 k-points, spin-polarised): from 33 s (bands at 1 k-point) to 3.7 min (bands at 285 k-points) on 16 vCPUs, summing to 12 min.", "BoltzTraP2, band interpolation and Boltzmann transport (20 atoms, 18 bands, 613 irreducible k-points): 13 s on 4 vCPUs (AMD EPYC).", "Together these used 3.3 vCPU-hours."]}}